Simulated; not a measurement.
{"case": "Ge in place of Ga at the interface of Pt(110) on β-Ga₂O₃(100)", "method": "The results below are calculated by density functional theory, and not measured. Each follows the name of its functional. The learned potential PET-MAD relaxed 87 starting structures. From its lowest and displacements of the best, r²SCAN in our DFT code (PAW, 500 eV, Gaussian smearing of 0.1 eV) relaxed 18 to 0.02 eV/Å on a shifted 4×3 k-mesh, and gave the listed sites' values on 7×5. The slab has a dipole correction. Its two ends are held, at the distance that PET-MAD's relaxation or else the clean cell gave, unless r²SCAN's stress across it was over 0.3 GPa and so reset that. HSE06, also in our DFT code, ran on the whole cell at r²SCAN's structures. Its value is its difference from r²SCAN on 4×3, added to r²SCAN's. Taking that on 2×2 instead moves the energies and shifts that are given by up to 0.15 eV. For 3 of HSE06's sites our DFT code warned that a state with a gap or unpaired electrons might lie lower, which wasn't pursued. Band edges are the bulk crystal's in the same functional, placed in the cell by the potential at its atoms. For the lower density, only each region's lowest site, and any undistorted rival of a distorted one, were relaxed again by r²SCAN in a wider cell, with spin where they had it and values on 3×4. The meshes leave a change of under about 0.03 eV between the densities unresolved. A site has spin only where a moment is given. Nothing has spin–orbit coupling.", "check_against_measurements": "Too few measurements were found to check this method on compounds: r²SCAN missed 5 measured shifts of the barrier, all but one by hydrogen at an unknown density, by 0.06 eV (root mean square), against 0.14 eV for guessing no change. At contacts on Si and Ge the same method failed its checks of both segregation energies and shifts. No measurement tested a segregation or partition energy at a contact on a compound, which site is lowest, the barriers themselves, or any value in HSE06 or at the lower density.", "numerical_checks": "In 24 cases at contacts, r²SCAN single points in VASP came within 0.08 eV of our DFT code's for one segregation energy each and any shift, and a finer k-mesh moved those by up to 0.04 eV. A longer search found no lower site for that energy but for a form of Se in Si that only a dense sheet can take. A slab thinner by a fifth moved four dopants' energies at one contact by up to 0.07 eV from the semiconductor's interior and 0.13 eV from the metal's.", "limits": "This is one ordered interface at 0 K, with one dopant atom in each cell. It has no steps, dislocations, vacancies, clusters or second phases, which can dominate a real sample, and nothing tests whether so much of the dopant would dissolve.", "interface": "Calculated figures here are r²SCAN's, unless another method is named. Pt (fcc, space group Fm-3m, with a = 3.94 Å before straining) is laid with its (110) face on β-Ga₂O₃(100), and its [0 0 1] direction along the semiconductor's [0 1 −1]. The semiconductor has r²SCAN's own lattice, and the contact is strained to fit it, by −0.1% along that direction and −3.4% across it, with a shear strain of 1.7%. That leaves it under a mean compression of 3.7 GPa, which a relaxed film lacks. That stress raises a dopant's energy inside the contact by about 0.11 eV for each 5 Å³ that it adds, and does the opposite for one that shrinks the crystal. This orientation was picked because it fits a small cell, and needn't be the one in which a real film grows. The oxide ends in its (100)B cleavage, between layers of GaO₆ octahedra. The β-Ga₂O₃ ends in a plane of 6 O and 3 Ga. The next plane has 4 Pt, and the one over it 5 Pt. The bonds from the semiconductor to the contact, up to 1.2 times the sum of the covalent radii, are 2 Ga–Pt of 2.51 to 2.57 Å and 2 O–Pt of 2.21 to 2.24 Å. The slab has 22 Å of the semiconductor under 16 Å of the contact. The contact's far face is held on the strained crystal's sites, and is bare. The semiconductor's far face is bare too. The learned potential PET-MAD searched over where the contact begins and how the two lie, with single atoms of Pt added or removed, and r²SCAN relaxed 10 of its lowest structures. The lowest of those was taken. Short anneals with that potential then found no lower arrangement of the same atoms, and in r²SCAN another is only 0.09 eV higher. The search may have missed a lower structure, and kept only abrupt ones, so any mixing or further reaction of the two crystals is left out. The structure wasn't compared with a measured one.", "definitions": "The segregation energy is that of the cell with Ge on the lowest site found at the interface, less that with it on the lowest found in one side's interior, both in place of Ga. It is negative where the dopant prefers the interface, which reaches from about 4.5 Å under the boundary to 3.1 Å over it. The boundary is the height at which β-Ga₂O₃, below, meets Pt. The energies in sites count from that lowest site at the interface. Every cell is neutral and has one dopant, so in an interior too the dopants form a sheet. Its carriers can pass to the other side, 1 to 2 nm away, so that reference isn't a bulk crystal's at a set Fermi level. The shift is the doped cell's barrier for electrons less the clean cell's, from the electrostatic potential at the deep atoms of each side, so that it includes any band bending in the first 1 to 2 nm. The barrier for holes changes by as much the other way. A barrier lies between the Fermi level and a band edge of bulk β-Ga₂O₃, and is negative where the Fermi level is in that band. It wasn't tried in place of O or Pt or as an interstitial, where it may lie lower.", "warnings": ["Some of these results are doubtful; see the notes after them."], "dopant_density_in_1e14_per_cm2": 1.89, "segregation_energy_eV": {"from the interior of β-Ga₂O₃": {"r2SCAN": -1.11, "HSE06": -1.25}}, "electron_barrier_shift_eV": {"r2SCAN": -0.26, "HSE06": -0.29}, "lowest_site_at_the_interface": {"relaxed_in": "r2SCAN", "place": "the first atomic layer of β-Ga₂O₃", "sort": "in place of Ga", "height_over_the_boundary_A": -1.1, "neighbours": "5 O at 1.89 to 2.20 Å and 1 Pt at 2.40 Å", "replaces_atom": 107}, "barriers_eV": {"r2SCAN": {"clean": {"for electrons": 0.7, "for holes": 2.32}, "doped": {"for electrons": 0.44, "for holes": 2.58}}, "HSE06": {"clean": {"for electrons": 1.14, "for holes": 3.05}, "doped": {"for electrons": 0.85, "for holes": 3.34}}}, "at_a_lower_density_in_r2SCAN": {"dopant_density_in_1e14_per_cm2": 0.94, "segregation_energy_eV": {"from the interior of β-Ga₂O₃": -0.83}, "electron_barrier_shift_eV": -0.11, "neighbours_at_the_interface": "5 O at 1.88 to 2.23 Å and 1 Pt at 2.40 Å"}, "sites": [{"relaxed_in": "r2SCAN", "place": "the interior of β-Ga₂O₃", "sort": "in place of Ga", "height_over_the_boundary_A": -10.2, "neighbours": "4 O at 1.76 to 1.79 Å", "replaces_atom": 81, "counts_as_the_interface": false, "energy_eV": {"r2SCAN": 1.11, "HSE06": 1.25}, "raises_the_upper_ends_levels_against_the_lowers_by_eV": {"r2SCAN": 0.92}}, {"relaxed_in": "r2SCAN", "place": "the sixth atomic layer of β-Ga₂O₃", "sort": "in place of Ga", "height_over_the_boundary_A": -7.2, "neighbours": "6 O at 1.88 to 1.97 Å", "replaces_atom": 87, "counts_as_the_interface": false, "energy_eV": {"r2SCAN": 1.06}, "raises_the_upper_ends_levels_against_the_lowers_by_eV": {"r2SCAN": 0.85}}, {"relaxed_in": "r2SCAN", "place": "the fourth atomic layer of β-Ga₂O₃", "sort": "in place of Ga", "height_over_the_boundary_A": -4.1, "neighbours": "4 O at 1.75 to 1.81 Å", "replaces_atom": 91, "counts_as_the_interface": true, "energy_eV": {"r2SCAN": 0.54, "HSE06": 0.54}, "electron_barrier_shift_eV": {"r2SCAN": -0.78, "HSE06": -1.15}}, {"relaxed_in": "r2SCAN", "place": "the second atomic layer of β-Ga₂O₃", "sort": "in place of Ga", "height_over_the_boundary_A": -2.1, "neighbours": "4 O at 1.73 to 1.78 Å", "replaces_atom": 106, "counts_as_the_interface": true, "energy_eV": {"r2SCAN": 0.28}, "electron_barrier_shift_eV": {"r2SCAN": -0.57}}, {"relaxed_in": "r2SCAN", "place": "the second atomic layer of β-Ga₂O₃", "sort": "in place of Ga", "height_over_the_boundary_A": -2.1, "neighbours": "4 O at 1.73 to 1.78 Å", "replaces_atom": 96, "counts_as_the_interface": true, "energy_eV": {"r2SCAN": 0.3}, "electron_barrier_shift_eV": {"r2SCAN": -0.61}}, {"relaxed_in": "r2SCAN", "place": "the first atomic layer of β-Ga₂O₃", "sort": "in place of Ga", "height_over_the_boundary_A": -1.1, "neighbours": "5 O at 1.91 to 2.01 Å and 1 Pt at 2.45 Å", "replaces_atom": 117, "counts_as_the_interface": true, "energy_eV": {"r2SCAN": 0.24}, "electron_barrier_shift_eV": {"r2SCAN": -0.18}}, {"relaxed_in": "r2SCAN", "place": "the first atomic layer of β-Ga₂O₃", "sort": "in place of Ga", "height_over_the_boundary_A": -1.1, "neighbours": "5 O at 1.89 to 2.20 Å and 1 Pt at 2.40 Å", "replaces_atom": 107, "counts_as_the_interface": true, "energy_eV": {"r2SCAN": 0.0, "HSE06": 0.0}, "electron_barrier_shift_eV": {"r2SCAN": -0.26, "HSE06": -0.29}}], "change_in_an_electrons_potential_energy": {"about": "In r²SCAN, with the dopant on that lowest site: the median over the other atoms in slices of 4 Å, against the deep atoms of β-Ga₂O₃.", "height_over_the_boundary_A": [-22, -18, -14, -10, -6, -2, 3, 6, 10, 14, 17], "eV": [0.0, 0.0, 0.0, 0.0, 0.01, 0.03, 0.25, 0.25, 0.26, 0.25, 0.25]}, "structures": {"about": "Cartesian positions in Å, both relaxed in r²SCAN. The doped one has the lowest site at the interface, and began from PET-MAD's relaxed structure. Atoms count from 1.", "cell": [[3.0385, 5.8078, 0.0], [-6.0771, 5.8078, 0.0], [0.0, 0.0, 52.7777]], "boundary_z": 29.53, "held_atoms": [1, 2, 3, 4, 5, 15, 21, 22, 23, 24, 25, 35, 41, 42, 43, 44, 45, 55, 146, 147, 154, 155, 162, 163, 170, 171, 178, 179], "clean": ["Ga -4.556 5.838 7.378", "Ga -3.037 8.734 6.769", "O 1.521 4.183 6.520", "O -4.556 7.484 6.500", "O -3.037 5.851 8.441", "Ga -1.518 8.745 9.680", "Ga -3.037 4.367 13.394", "Ga -3.037 5.756 10.394", "Ga -1.518 7.342 12.603", "O -1.518 4.558 10.515", "O -3.037 8.564 12.513", "O -1.518 7.134 10.597", "O -3.037 5.961 12.424", "O -1.518 4.407 14.431", "O -3.037 8.711 8.662", "Ga 0.001 7.266 15.564", "Ga -1.518 4.276 16.365", "O 0.001 3.068 16.438", "O 0.001 5.677 16.541", "O -1.518 7.226 14.532", "Ga 1.521 5.838 7.378", "Ga 0.001 2.927 6.769", "O -1.518 4.183 6.520", "O -1.518 1.676 6.500", "O 0.001 0.043 8.441", "Ga 1.521 2.938 9.681", "Ga -3.037 10.175 13.393", "Ga -3.037 11.564 10.393", "Ga -4.557 7.342 12.603", "O -4.556 4.558 10.515", "O 0.001 2.756 12.513", "O -4.557 7.134 10.597", "O 0.001 0.153 12.424", "O -4.557 4.407 14.430", "O 0.001 2.903 8.662", "Ga -3.037 7.266 15.564", "Ga -1.518 10.085 16.364", "O -3.038 3.069 16.437", "O -3.038 5.677 16.541", "O -4.557 7.225 14.532", "Ga -1.518 5.838 7.378", "Ga -3.037 2.927 6.769", "O -1.518 9.991 6.520", "O -1.518 7.484 6.500", "O 0.001 5.851 8.441", "Ga -1.518 2.938 9.680", "Ga 0.001 4.367 13.394", "Ga 0.001 5.756 10.393", "Ga -1.518 1.534 12.603", "O 1.521 4.558 10.515", "O 0.001 8.564 12.513", "O 1.521 7.134 10.597", "O 0.001 5.961 12.424", "O 1.520 4.407 14.430", "O -3.037 2.903 8.662", "Ga 0.001 1.458 15.564", "Ga 1.520 4.277 16.365", "O -3.037 8.877 16.438", "O -3.038 11.485 16.541", "O 1.520 7.225 14.532", "Ga -1.516 2.907 19.352", "Ga 0.001 5.895 18.541", "O -1.519 7.104 18.470", "O -1.518 4.493 18.367", "O 0.002 2.947 20.387", "Ga 1.518 5.801 21.506", "Ga 0.000 2.809 22.326", "O -4.555 7.414 22.386", "O 1.518 4.216 22.493", "O -0.001 5.762 20.473", "Ga -1.519 8.714 19.346", "Ga -3.037 5.894 18.542", "O -4.557 7.103 18.473", "O -4.557 4.494 18.366", "O -3.038 2.950 20.381", "Ga -1.518 5.803 21.511", "Ga 0.002 8.624 22.312", "O -1.521 1.603 22.384", "O -1.512 4.213 22.489", "O -3.036 5.761 20.475", "Ga 1.518 2.906 19.349", "Ga 0.000 0.086 18.541", "O 1.520 7.105 18.473", "O 1.519 4.493 18.366", "O -3.038 8.757 20.380", "Ga -4.557 5.805 21.506", "Ga -3.039 8.629 22.310", "O -1.519 7.416 22.386", "O -1.524 10.025 22.487", "O -3.038 11.568 20.474", "Ga -0.002 1.444 25.349", "Ga 1.520 4.437 24.492", "O 0.004 5.639 24.410", "O -0.003 3.023 24.335", "O -4.531 7.310 26.343", "Ga -3.029 10.162 27.439", "Ga -4.567 7.161 28.288", "O -3.023 6.002 28.331", "O -2.918 8.614 28.502", "O 1.510 4.321 26.436", "Ga 0.019 7.256 25.274", "Ga -1.518 4.432 24.492", "O -3.041 5.637 24.388", "O -3.030 3.036 24.308", "O 1.499 7.260 26.362", "Ga -0.010 4.328 27.466", "Ga -1.503 1.505 28.323", "O -0.014 0.153 28.293", "O 0.045 2.746 28.392", "O -1.526 4.319 26.429", "Ga -3.053 7.243 25.257", "Ga -4.558 4.437 24.487", "O -3.037 11.458 24.442", "O -3.043 8.849 24.312", "O -1.524 7.274 26.267", "Ga -3.038 4.339 27.496", "Ga -1.520 7.260 28.160", "O -0.150 5.887 28.484", "O -0.025 8.501 28.352", "O -1.503 10.119 26.419", "Pt 1.692 6.825 30.779", "Pt -1.130 3.354 31.913", "Pt -0.798 5.644 33.304", "Pt -0.521 8.005 34.770", "Pt -2.888 6.672 31.778", "Pt -2.609 9.100 33.295", "Pt -5.341 5.594 34.814", "Pt 1.003 2.103 30.693", "Pt 1.347 4.461 31.998", "Pt 1.608 6.848 33.508", "Pt -1.125 3.350 34.836", "Pt -0.675 5.655 30.659", "Pt -0.496 8.062 31.811", "Pt -3.225 4.473 33.263", "Pt -2.908 6.750 34.756", "Pt -2.682 9.071 30.649", "Pt -5.290 5.569 31.868", "Pt 1.063 2.080 33.438", "Pt 1.326 4.466 34.827", "Pt -3.241 4.480 36.268", "Pt -2.938 6.796 37.678", "Pt -2.635 9.108 39.098", "Pt -5.372 5.633 40.533", "Pt 1.005 2.157 41.961", "Pt 1.309 4.477 43.411", "Pt 1.612 6.800 44.847", "Pt -1.123 3.316 46.278", "Pt 1.018 2.122 36.237", "Pt 1.317 4.464 37.647", "Pt 1.620 6.792 39.092", "Pt -1.118 3.318 40.532", "Pt -0.814 5.632 41.973", "Pt -0.511 7.958 43.413", "Pt -3.250 4.477 44.847", "Pt -2.946 6.800 46.278", "Pt -0.813 5.670 36.193", "Pt -0.513 7.967 37.681", "Pt -3.245 4.479 39.132", "Pt -2.944 6.806 40.555", "Pt -2.641 9.127 41.977", "Pt -5.379 5.643 43.405", "Pt 1.004 2.154 44.847", "Pt 1.308 4.477 46.278", "Pt -2.626 9.086 36.190", "Pt -5.363 5.608 37.679", "Pt 1.007 2.152 39.084", "Pt 1.313 4.471 40.522", "Pt 1.617 6.794 41.957", "Pt -1.118 3.309 43.404", "Pt -0.819 5.638 44.847", "Pt -0.515 7.962 46.278", "Pt 1.619 6.815 36.281", "Pt -1.123 3.341 37.683", "Pt -0.814 5.650 39.095", "Pt -0.509 7.954 40.551", "Pt -3.246 4.476 41.978", "Pt -2.946 6.802 43.415", "Pt -2.642 9.123 44.847", "Pt -5.377 5.639 46.278"], "doped": ["Ga -4.556 5.838 7.364", "Ga -3.037 8.734 6.755", "O 1.521 4.183 6.506", "O -4.556 7.484 6.486", "O -3.037 5.851 8.427", "Ga -1.518 8.744 9.666", "Ga -3.041 4.365 13.382", "Ga -3.038 5.754 10.380", "Ga -1.521 7.340 12.591", "O -1.519 4.556 10.502", "O -3.041 8.562 12.501", "O -1.520 7.133 10.585", "O -3.040 5.958 12.411", "O -1.522 4.405 14.420", "O -3.037 8.711 8.648", "Ga -0.003 7.262 15.552", "Ga -1.523 4.272 16.355", "O -0.004 3.065 16.426", "O -0.004 5.674 16.531", "O -1.522 7.222 14.520", "Ga 1.521 5.838 7.364", "Ga 0.001 2.927 6.755", "O -1.518 4.183 6.506", "O -1.518 1.676 6.486", "O 0.001 0.043 8.426", "Ga 1.521 2.936 9.666", "Ga -3.041 10.173 13.382", "Ga -3.039 11.562 10.380", "Ga -4.560 7.340 12.591", "O -4.558 4.556 10.502", "O -0.002 2.754 12.502", "O -4.558 7.133 10.584", "O -0.001 0.151 12.411", "O -4.561 4.405 14.419", "O 0.001 2.903 8.648", "Ga -3.042 7.262 15.553", "Ga -1.523 10.081 16.354", "O -3.043 3.065 16.426", "O -3.043 5.674 16.531", "O -4.561 7.222 14.520", "Ga -1.518 5.838 7.364", "Ga -3.037 2.927 6.755", "O -1.518 9.991 6.506", "O -1.518 7.484 6.486", "O 0.001 5.851 8.426", "Ga -1.518 2.936 9.667", "Ga -0.003 4.365 13.382", "Ga 0.000 5.754 10.380", "Ga -1.521 1.532 12.591", "O 1.519 4.556 10.501", "O -0.002 8.562 12.502", "O 1.519 7.133 10.584", "O -0.001 5.958 12.411", "O 1.516 4.405 14.419", "O -3.037 2.903 8.648", "Ga -0.003 1.454 15.552", "Ga 1.515 4.272 16.354", "O -3.042 8.873 16.426", "O -3.044 11.482 16.531", "O 1.516 7.222 14.520", "Ga -1.523 2.903 19.345", "Ga -0.006 5.891 18.529", "O -1.526 7.100 18.462", "O -1.524 4.488 18.357", "O -0.006 2.942 20.382", "Ga 1.510 5.793 21.494", "Ga -0.009 2.794 22.326", "O -4.562 7.409 22.373", "O 1.506 4.212 22.488", "O -0.008 5.756 20.461", "Ga -1.526 8.711 19.337", "Ga -3.044 5.890 18.530", "O -4.564 7.100 18.464", "O -4.563 4.490 18.355", "O -3.046 2.947 20.374", "Ga -1.526 5.797 21.496", "Ga -0.008 8.611 22.304", "O -1.530 1.595 22.368", "O -1.517 4.208 22.478", "O -3.045 5.755 20.463", "Ga 1.509 2.902 19.342", "Ga -0.006 0.082 18.531", "O 1.514 7.101 18.464", "O 1.513 4.489 18.356", "O -3.046 8.753 20.371", "Ga -4.564 5.800 21.495", "Ga -3.047 8.622 22.301", "O -1.529 7.408 22.373", "O -1.534 10.021 22.479", "O -3.046 11.560 20.464", "Ga -0.004 1.444 25.393", "Ga 1.514 4.435 24.478", "O 0.002 5.643 24.410", "O -0.020 3.008 24.340", "O -4.521 7.311 26.360", "Ga -3.037 10.144 27.411", "Ga -4.558 7.168 28.335", "O -3.023 5.984 28.326", "O -2.895 8.618 28.484", "O 1.503 4.303 26.412", "Ga 0.006 7.258 25.283", "Ga -1.531 4.439 24.461", "O -3.057 5.645 24.359", "O -3.036 3.026 24.297", "O 1.475 7.242 26.417", "Ga -0.039 4.346 27.395", "Ge -1.490 1.507 28.371", "O -0.030 0.173 28.195", "O -0.062 2.736 28.258", "O -1.559 4.333 26.377", "Ga -3.067 7.243 25.248", "Ga -4.570 4.442 24.472", "O -3.051 11.470 24.457", "O -3.051 8.849 24.298", "O -1.539 7.275 26.260", "Ga -3.045 4.344 27.468", "Ga -1.531 7.243 28.158", "O -0.136 5.895 28.410", "O 0.008 8.481 28.299", "O -1.508 10.108 26.398", "Pt 1.665 6.874 30.727", "Pt -1.116 3.372 31.909", "Pt -0.798 5.646 33.304", "Pt -0.510 7.995 34.766", "Pt -2.894 6.671 31.798", "Pt -2.614 9.112 33.295", "Pt -5.349 5.615 34.825", "Pt 1.038 2.082 30.691", "Pt 1.347 4.470 31.946", "Pt 1.612 6.846 33.437", "Pt -1.115 3.332 34.827", "Pt -0.695 5.674 30.658", "Pt -0.496 8.081 31.827", "Pt -3.226 4.482 33.296", "Pt -2.914 6.768 34.768", "Pt -2.666 9.077 30.659", "Pt -5.304 5.581 31.885", "Pt 1.058 2.098 33.452", "Pt 1.327 4.481 34.806", "Pt -3.235 4.477 36.263", "Pt -2.932 6.802 37.669", "Pt -2.630 9.111 39.091", "Pt -5.368 5.632 40.533", "Pt 1.006 2.156 41.960", "Pt 1.310 4.475 43.412", "Pt 1.612 6.800 44.847", "Pt -1.123 3.316 46.278", "Pt 1.019 2.143 36.260", "Pt 1.320 4.480 37.653", "Pt 1.626 6.796 39.108", "Pt -1.117 3.324 40.534", "Pt -0.814 5.637 41.974", "Pt -0.513 7.961 43.413", "Pt -3.250 4.477 44.847", "Pt -2.946 6.800 46.278", "Pt -0.806 5.664 36.179", "Pt -0.502 7.959 37.672", "Pt -3.239 4.477 39.120", "Pt -2.940 6.806 40.543", "Pt -2.639 9.124 41.974", "Pt -5.377 5.642 43.404", "Pt 1.004 2.154 44.847", "Pt 1.308 4.477 46.278", "Pt -2.624 9.099 36.185", "Pt -5.358 5.617 37.683", "Pt 1.011 2.161 39.092", "Pt 1.316 4.476 40.533", "Pt 1.617 6.797 41.966", "Pt -1.120 3.313 43.406", "Pt -0.819 5.638 44.847", "Pt -0.515 7.962 46.278", "Pt 1.628 6.811 36.270", "Pt -1.118 3.336 37.681", "Pt -0.809 5.649 39.087", "Pt -0.506 7.955 40.547", "Pt -3.246 4.478 41.971", "Pt -2.946 6.801 43.412", "Pt -2.642 9.123 44.847", "Pt -5.377 5.639 46.278"]}, "notes_on_the_results": {"warnings": ["On some of the other sites r²SCAN's Fermi level reaches a band edge, which limits their shifts.", "In r²SCAN the segregation energy from β-Ga₂O₃ changes by +0.28 eV at the lower density, so the main value isn't a lone dopant's."]}, "run_times": ["r²SCAN relaxation in our DFT code, 24 runs (179 atoms): 285 to 1,811 s each on 16 vCPUs (AMD EPYC).", "search of the dopant's sites with the learned potential PET-MAD (179 atoms): 331 s on 16 vCPUs (AMD EPYC).", "r²SCAN single point in our DFT code, 19 runs (179 atoms): 102 to 1,140 s each on 16 vCPUs (AMD EPYC).", "HSE06 single point in our DFT code, 4 runs (179 atoms): 627 to 853 s each on 60 vCPUs (AMD EPYC, Intel Xeon).", "HSE06 single point in our DFT code, 4 runs (179 atoms): 239 to 398 s each on 32 vCPUs (AMD EPYC).", "r²SCAN relaxation in our DFT code, 3 runs (358 atoms): 971 to 1,522 s each on 32 vCPUs (AMD EPYC).", "r²SCAN single point in our DFT code, 3 runs (358 atoms): 776 to 978 s each on 32 vCPUs (AMD EPYC).", "r²SCAN band edges of a bulk crystal in our DFT code, 2 runs (10 atoms): 10 to 37 s each on 16 vCPUs (AMD EPYC).", "HSE06 band edges of a bulk crystal in our DFT code (10 atoms): 34 s on 16 vCPUs (AMD EPYC)."]}